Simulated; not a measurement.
{"formula": "C13H18BF4NO2", "space_group": "P2_1", "property": "electric field gradients and quadrupole couplings", "method": {"name": "r²SCAN+rVV10", "program": "dft", "known_error": "In our tests on 74 crystals, 83 quadrupole couplings of various elements lay typically 10% from the measured ones, and within 25% four times in five, though small ones can be far off."}, "notes": ["The gradients are for atoms at rest. Vzz is the tensor's principal value of largest size. A coupling is the size of eQVzz/h, for the isotope's tabulated quadrupole moment Q (Stone, IAEA, INDC(NDS)-0833, 2021). A site's number counts its element's sites in the structure's order.", "Our tests had no ²H, and no ¹⁴N in a molecule. Where water or a CH₃, NH₃ or NH₄ group turns, a measured coupling is an average, and can be far smaller.", "The remaining notes are on the crystal's structure and ground state.", "In a crystal of molecules, the gap in r²SCAN+rVV10 was typically 35 to 45% narrower than by G₀W₀ in our tests."], "caution": "Some of these results are doubtful; see the notes after them.", "values": {"sites": {"C1": {"Vzz_1e21_V_per_m2": -1.2, "asymmetry": 0.85}, "C2": {"Vzz_1e21_V_per_m2": 3.16, "asymmetry": 0.06}, "C3": {"Vzz_1e21_V_per_m2": 3.94, "asymmetry": 0.25}, "C4": {"Vzz_1e21_V_per_m2": 2.79, "asymmetry": 0.12}, "C5": {"Vzz_1e21_V_per_m2": 0.92, "asymmetry": 0.84}, "C6": {"Vzz_1e21_V_per_m2": 2.78, "asymmetry": 0.22}, "C7": {"Vzz_1e21_V_per_m2": 2.82, "asymmetry": 0.35}, "C8": {"Vzz_1e21_V_per_m2": 1.47, "asymmetry": 0.76}, "C9": {"Vzz_1e21_V_per_m2": -0.74, "asymmetry": 0.35}, "C10": {"Vzz_1e21_V_per_m2": -3.58, "asymmetry": 0.99}, "C11": {"Vzz_1e21_V_per_m2": 2.96, "asymmetry": 0.14}, "C12": {"Vzz_1e21_V_per_m2": 2.68, "asymmetry": 0.27}, "C13": {"Vzz_1e21_V_per_m2": 5.09, "asymmetry": 0.07}, "H1": {"Vzz_1e21_V_per_m2": 2.76, "asymmetry": 0.01, "isotope": "2H", "quadrupole_coupling_size_MHz": 0.19, "highest_NQR_line_MHz": 0.143}, "H2": {"Vzz_1e21_V_per_m2": 3.23, "asymmetry": 0.01, "isotope": "2H", "quadrupole_coupling_size_MHz": 0.223, "highest_NQR_line_MHz": 0.168}, "H3": {"Vzz_1e21_V_per_m2": 2.71, "asymmetry": 0.02, "isotope": "2H", "quadrupole_coupling_size_MHz": 0.187, "highest_NQR_line_MHz": 0.141}, "H4": {"Vzz_1e21_V_per_m2": 2.87, "asymmetry": 0.06, "isotope": "2H", "quadrupole_coupling_size_MHz": 0.198, "highest_NQR_line_MHz": 0.152}, "H5": {"Vzz_1e21_V_per_m2": 2.85, "asymmetry": 0.04, "isotope": "2H", "quadrupole_coupling_size_MHz": 0.197, "highest_NQR_line_MHz": 0.149}, "H6": {"Vzz_1e21_V_per_m2": 2.82, "asymmetry": 0.07, "isotope": "2H", "quadrupole_coupling_size_MHz": 0.195, "highest_NQR_line_MHz": 0.15}, "H7": {"Vzz_1e21_V_per_m2": 2.57, "asymmetry": 0.08, "isotope": "2H", "quadrupole_coupling_size_MHz": 0.178, "highest_NQR_line_MHz": 0.137}, "H8": {"Vzz_1e21_V_per_m2": 3.06, "asymmetry": 0.05, "isotope": "2H", "quadrupole_coupling_size_MHz": 0.212, "highest_NQR_line_MHz": 0.161}, "H9": {"Vzz_1e21_V_per_m2": 2.76, "asymmetry": 0.02, "isotope": "2H", "quadrupole_coupling_size_MHz": 0.191, "highest_NQR_line_MHz": 0.144}, "H10": {"Vzz_1e21_V_per_m2": 2.92, "asymmetry": 0.06, "isotope": "2H", "quadrupole_coupling_size_MHz": 0.202, "highest_NQR_line_MHz": 0.154}, "H11": {"Vzz_1e21_V_per_m2": 2.8, "asymmetry": 0.02, "isotope": "2H", "quadrupole_coupling_size_MHz": 0.193, "highest_NQR_line_MHz": 0.146}, "H12": {"Vzz_1e21_V_per_m2": 2.77, "asymmetry": 0.11, "isotope": "2H", "quadrupole_coupling_size_MHz": 0.191, "highest_NQR_line_MHz": 0.149}, "H13": {"Vzz_1e21_V_per_m2": 2.68, "asymmetry": 0.03, "isotope": "2H", "quadrupole_coupling_size_MHz": 0.185, "highest_NQR_line_MHz": 0.14}, "H14": {"Vzz_1e21_V_per_m2": 2.72, "asymmetry": 0.03, "isotope": "2H", "quadrupole_coupling_size_MHz": 0.188, "highest_NQR_line_MHz": 0.142}, "H15": {"Vzz_1e21_V_per_m2": 2.72, "asymmetry": 0.1, "isotope": "2H", "quadrupole_coupling_size_MHz": 0.188, "highest_NQR_line_MHz": 0.145}, "H16": {"Vzz_1e21_V_per_m2": 2.76, "asymmetry": 0.1, "isotope": "2H", "quadrupole_coupling_size_MHz": 0.191, "highest_NQR_line_MHz": 0.148}, "H17": {"Vzz_1e21_V_per_m2": 2.89, "asymmetry": 0.07, "isotope": "2H", "quadrupole_coupling_size_MHz": 0.2, "highest_NQR_line_MHz": 0.153}, "H18": {"Vzz_1e21_V_per_m2": 2.88, "asymmetry": 0.06, "isotope": "2H", "quadrupole_coupling_size_MHz": 0.199, "highest_NQR_line_MHz": 0.152}, "B": {"Vzz_1e21_V_per_m2": -0.28, "asymmetry": 0.41, "Vzz_axis": "towards a neighbouring F", "isotope": "11B", "quadrupole_coupling_size_MHz": 0.279, "highest_NQR_line_MHz": 0.143}, "O1": {"Vzz_1e21_V_per_m2": -14.9, "asymmetry": 0.04, "isotope": "17O", "quadrupole_coupling_size_MHz": 9.22, "highest_NQR_line_MHz": 2.77}, "O2": {"Vzz_1e21_V_per_m2": 15.4, "asymmetry": 0.43, "isotope": "17O", "quadrupole_coupling_size_MHz": 9.53, "highest_NQR_line_MHz": 2.76}, "N": {"Vzz_1e21_V_per_m2": 1.47, "asymmetry": 0.6, "isotope": "14N", "quadrupole_coupling_size_MHz": 0.725, "highest_NQR_line_MHz": 0.653}, "F1": {"Vzz_1e21_V_per_m2": 14.0, "asymmetry": 0.13}, "F2": {"Vzz_1e21_V_per_m2": 14.6, "asymmetry": 0.06}, "F3": {"Vzz_1e21_V_per_m2": 13.9, "asymmetry": 0.09}, "F4": {"Vzz_1e21_V_per_m2": 14.6, "asymmetry": 0.04}}}, "structure": {"cell": {"a": 5.472, "b": 7.37, "c": 17.045, "beta": 90.89}, "sites": [["C", "2a", 0.0242, 0, 0.2865], ["C", "2a", 0.0001, 0.7884, 0.9445], ["C", "2a", 0.0097, 0.2841, 0.3479], ["C", "2a", -0.0013, 0.7352, 0.8663], ["C", "2a", 0.0697, 0.088, 0.3667], ["C", "2a", 0.1959, 0.743, 0.9937], ["C", "2a", 0.1933, 0.6369, 0.8355], ["C", "2a", 0.2049, 0.5959, 0.7491], ["C", "2a", 0.2322, 0.7714, 0.6969], ["C", "2a", 0.291, 0.945, 0.7393], ["C", "2a", 0.3882, 0.6413, 0.9643], ["C", "2a", 0.386, 0.5889, 0.8859], ["C", "2a", 0.417, 0.6091, 0.1881], ["H", "2a", 0.0026, 0.354, 0.7103], ["H", "2a", 0.0416, 1.0364, 0.599], ["H", "2a", 0.0588, 0.5351, 0.5903], ["H", "2a", 0.1511, 0.3663, 0.0328], ["H", "2a", 0.137, 0.8645, 0.5445], ["H", "2a", 0.155, 0.2725, 0.1713], ["H", "2a", 0.1491, 0.3431, 0.3105], ["H", "2a", 0.1602, 0.4058, 0.4473], ["H", "2a", 0.182, 0.0251, 0.2494], ["H", "2a", 0.1964, 0.7864, 0.0545], ["H", "2a", 0.2547, 0.0675, 0.3893], ["H", "2a", 0.2325, 0.5857, 0.1659], ["H", "2a", 0.3791, 0.7462, 0.6555], ["H", "2a", 0.3645, 0.511, 0.7391], ["H", "2a", 0.4206, 0.7216, 0.2295], ["H", "2a", 0.456, 0.1346, 0.8593], ["H", "2a", 0.461, 0.0128, 0.137], ["H", "2a", 0.4587, 0.1028, 0.9981], ["B", "2a", 0.4986, 0.1994, 0.5722], ["O", "2a", 0.1515, 0.0725, 0.7433], ["O", "2a", 0.4854, 0.4443, 0.2285], ["N", "2a", 0.0038, 0.9061, 0.5825], ["F", "2a", 0.2804, 0.2294, 0.5296], ["F", "2a", 0.2985, 0.7319, 0.476], ["F", "2a", 0.4921, 0.5154, 0.4056], ["F", "2a", 0.4931, 0.81, 0.3624]], "relaxed_in": "r²SCAN+rVV10", "starting_structure": "a measured one from the Crystallography Open Database"}, "ground_state": {"method": "r²SCAN+rVV10", "program": "dft", "energy_above_hull_meV_per_atom": 127, "magnetic_order": "none"}, "notes_on_the_results": {"notes": ["By Löwdin's projections, B's p orbital along the axis of Vzz holds 0.51 electrons, and the two across it 0.51 each on average. These counts move charge from anions to cations, so they compare only between sites with like neighbours, and to about 0.03 electron. In our tests an imbalance of under 0.2 electron followed the gradient poorly.", "Where the asymmetry is near 1, Vzz's sign and axis say little.", "The remaining notes are on the crystal's structure and ground state.", "Its volume ends 5% smaller than in the measured structure from which it began. The calculation leaves out thermal and zero-point expansion."]}, "run_times": {"this_property": ["r²SCAN+rVV10 single point with electric field gradients (78 atoms, 75 k-points): 43 s on 16 vCPUs (Intel Xeon).", "r²SCAN+rVV10 single point (78 atoms, 75 k-points): 77 s on 16 vCPUs (Intel Xeon).", "Together these used 32 vCPU-minutes."]}}